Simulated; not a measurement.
{"formula": "C11H20N2O4", "space_group": "P-1", "property": "spin–orbit splittings at the band edges", "method": {"name": "r²SCAN with spin–orbit coupling", "program": "dft", "known_error": "In our tests on 11 semiconductors with no atom heavier than tellurium, r²SCAN's split-off energies were typically 5% under the measured ones (in Carrier and Wei, arXiv:cond-mat/0403409), while its gaps are usually too narrow, and its spin splittings have had only one test against measurement (Sakano et al., arXiv:1205.3005)."}, "notes": ["The bands, and so the gap, were made self-consistent with spin–orbit coupling, with no atom moved.", "The crystal has an inversion, which with time reversal keeps every level twofold, so no band's spins are split.", "Coordinates of k are in the reciprocal axes of the conventional cell.", "The remaining notes are on the crystal's structure and ground state.", "In a crystal of molecules, the gap in r²SCAN+rVV10 was typically 35 to 45% narrower than by G₀W₀ in our tests."], "values": {"r²SCAN_gap_without_the_coupling_eV": 4.93, "r²SCAN_gap_with_the_coupling_eV": 4.93, "valence_top_at": "zone-boundary point k = (0.5, 0, −0.5)", "conduction_bottom_at": "Γ", "valence_spin_splitting_meV": 0, "valence_spin_splitting_coefficient_α_eV_Å": 0, "conduction_spin_splitting_meV": 0, "conduction_spin_splitting_coefficient_α_eV_Å": 0}, "structure": {"cell": {"a": 6.747, "b": 7.396, "c": 12.007, "alpha": 100.71, "beta": 104.65, "gamma": 105.07}, "sites": [["C", "2i", 0.0041, 0.4233, 0.1855], ["C", "2i", 0.2081, 0.2274, 0.132], ["C", "2i", 0.2081, 0.2466, 0.4683], ["C", "2i", 0.2998, 0.7634, 0.1685], ["C", "2i", 0.2982, 0.2661, 0.6785], ["C", "2i", 0.3229, 0.5539, 0.6081], ["C", "2i", 0.3382, 0.5663, 0.1455], ["C", "2i", 0.353, 0.0758, 0.6682], ["C", "2i", 0.3739, 0.0972, 0.8675], ["C", "2i", 0.403, 0.8857, 0.299], ["C", "2i", 0.4145, 0.3879, 0.8097], ["H", "2i", 0.0083, 0.5608, 0.2391], ["H", "2i", 0.0733, 0.693, 0.7801], ["H", "2i", 0.0377, 0.2278, 0.461], ["H", "2i", 0.0955, 0.6018, 0.9078], ["H", "2i", 0.106, 0.1863, 0.0376], ["H", "2i", 0.1287, 0.7493, 0.1352], ["H", "2i", 0.136, 0.1218, 0.1751], ["H", "2i", 0.1228, 0.2296, 0.6657], ["H", "2i", 0.1577, 0.544, 0.6089], ["H", "2i", 0.2272, 0.1038, 0.4466], ["H", "2i", 0.2481, 0.3224, 0.403], ["H", "2i", 0.2726, 0.9749, 0.5796], ["H", "2i", 0.2888, 0.5102, 0.0475], ["H", "2i", 0.3091, 0.0188, 0.9256], ["H", "2i", 0.3512, 0.6159, 0.5359], ["H", "2i", 0.3664, 0.2164, 0.1329], ["H", "2i", 0.3889, 0.6985, 0.3911], ["H", "2i", 0.3727, 0.0248, 0.3053], ["H", "2i", 0.3708, 0.5194, 0.8286], ["H", "2i", 0.4379, 0.6518, 0.6917], ["O", "2i", 0.2738, 0.9799, 0.7497], ["O", "2i", 0.3178, 0.7977, 0.3791], ["O", "2i", 0.3269, 0.2722, 0.8815], ["O", "2i", 0.4022, 0.8701, 0.0971], ["N", "2i", 0.2232, 0.4214, 0.1952], ["N", "2i", 0.3516, 0.3627, 0.5883]], "relaxed_in": "r²SCAN+rVV10", "starting_structure": "a measured one from the Crystallography Open Database"}, "ground_state": {"method": "r²SCAN+rVV10", "program": "dft", "energy_above_hull_meV_per_atom": 211, "magnetic_order": "none"}, "notes_on_the_results": {"notes": ["Without the coupling, neither edge is a threefold level that lies clear of the other bands, so no split-off energy is given.", "The remaining notes are on the crystal's structure and ground state.", "Its volume ends 6% smaller than in the measured structure from which it began. The calculation leaves out thermal and zero-point expansion."]}, "run_times": {"this_property": ["r²SCAN single point, 2 runs (74 atoms): 12 s (24 k-points) and 29 s (90 k-points) on 16 vCPUs (Intel Xeon).", "r²SCAN single point with band energies, 2 runs (74 atoms, 24 k-points): 16 s (bands at 15 k-points) and 37 s (bands at 91 k-points) on 16 vCPUs (Intel Xeon).", "r²SCAN+SOC single point with band energies (74 atoms, 24 k-points, with a search for the band edges over many further k-points): 37 s on 16 vCPUs (Intel Xeon).", "Together these used 35 vCPU-minutes."]}}